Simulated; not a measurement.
{"formula": "GeTe", "space_group": "Fm-3m", "property": "a calculation that gave no result", "of": {"calculation": "harmonic phonons", "settings": {"functional": "r2SCAN", "listed": true}}, "method": {"name": "harmonic phonons, for the crystal as relaxed in r²SCAN+rVV10", "program": "dft"}, "notes": ["The remaining notes are on the crystal's structure and ground state.", "A real form can lie above another if it is made at high pressure or temperature. DFT can also misrank two forms, as r²SCAN puts rutile above anatase, and hcp Co above bcc.", "With spin–orbit coupling a gap in r²SCAN+rVV10 is usually too narrow, so it needn't be nearer the real one than the gap without."], "caution": "Some of these results are doubtful; see the notes after them.", "structure": {"cell": {"a": 5.945}, "sites": [["Ge", "4a", 0, 0, 0], ["Te", "4b", 0.5, 0.5, 0.5]], "relaxed_in": "r²SCAN+rVV10", "starting_structure": "a calculated one from the Materials Project"}, "ground_state": {"method": "r²SCAN+rVV10", "program": "dft", "energy_above_hull_meV_per_atom": 49, "magnetic_order": "none"}, "notes_on_the_results": {"notes": ["The spectrum isn't settled, since in the runs for the forces the crystal didn't keep the energy or the gap with which it relaxed.", "The remaining notes are on the crystal's structure and ground state.", "The crystal lies 49 meV per atom above another structure of this formula, one from Alexandria in space group R-3m, whose strongest bonds, judged by their lengths, form layers.", "In r²SCAN+rVV10, a gap as narrow as this crystal's is often half the real one, or less."]}, "run_times": {"this_calculation": ["r²SCAN+rVV10 single point (2 atoms, 1,024 k-points): 3 s on 4 vCPUs (AMD EPYC)."]}}